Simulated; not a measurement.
{"formula": "Tl3Mn2Se4", "space_group": "C2/c", "property": "magnetic ground state among collinear orders", "method": {"name": "r²SCAN+rVV10", "program": "dft", "known_error": "On metals of V to Ni other than oxides and halides in our tests, it told rightly whether a magnet has a net moment or is an antiferromagnet in 82 of 96, made strong magnets' net moments 14% too large on average, and gave moments to 13 of 22 that have no magnetic order. Its competing phases and elements may have used any of our builds. Put on one zero, their energies agreed within 0.13 meV per atom in nine of ten, but about one magnetic run in fifty ended in another state."}, "notes": ["The moments are spins alone, and a site's is that within a sphere whose radius is about 0.4 of its atom's shortest bond.", "A label such as Se2 counts that element's sites, in the structure's order.", "The values with spin–orbit coupling rest on a further run, with no atom moved and the spins started along c. All the others leave it out.", "Plain r²SCAN's moments in the antiferromagnetic metals that we tested were about right where the measured ones are large, but 1 to 2 μB too high where those are about 2 μB or less. Plain r²SCAN also gives moments, small or large, to many metals that have no magnetic order."], "caution": "Some of these results are doubtful; see the notes after them.", "structure": {"cell": {"a": 14.396, "b": 10.644, "c": 6.557, "beta": 92.08}, "sites": [["Tl", "4e", 0, 0.0964, 0.25], ["Tl", "8f", 0.1114, 0.3689, 0.9838], ["Mn", "8f", 0.2133, 0.1266, 0.5798], ["Se", "8f", 0.1243, 0.3184, 0.4947], ["Se", "8f", 0.1706, 0.0819, 0.9348]], "relaxed_in": "r²SCAN+rVV10", "starting_structure": "a calculated one from the Open Quantum Materials Database"}, "values": {"magnetic_order": "antiferromagnetic", "kind_of_order_is_decided_in_this_method": true, "net_moment_μB_per_formula_unit": 0.0, "site_moments_μB": {"Mn": [3.97, -3.97], "Se2": [0.06, -0.06]}, "with_spin_orbit": {"sizes_of_spin_moments_μB": {"Mn": 3.97}}, "without_it_on_the_same_k_points": {"sizes_of_spin_moments_μB": {"Mn": 3.97}}, "list_of_orders": [{"order": "the ground state's order (spins opposed in all of the Mn–Mn pairs at 3.23 Å, none at 4.21 Å and none at 6.36 Å)", "energy_meV_per_magnetic_atom": -31}, {"order": "spins opposed in all of the Mn–Mn pairs at 3.23 Å, none at 4.21 Å and all at 6.36 Å", "energy_meV_per_magnetic_atom": -23}, {"order": "spins opposed in all of the Mn–Mn pairs at 3.23 Å, half at 4.21 Å and half at 6.36 Å", "energy_meV_per_magnetic_atom": -15.4}, {"order": "spins opposed in half of the Mn–Mn pairs at 3.23 Å, half at 4.21 Å and half at 6.36 Å", "energy_meV_per_magnetic_atom": -10.6}, {"order": "parallel spins", "energy_meV_per_magnetic_atom": 0}]}, "ground_state": {"method": "r²SCAN+rVV10", "program": "dft", "energy_above_hull_meV_per_atom": 41}, "notes_on_the_results": {"notes": ["By their coarse meshes of k-points, the list's energies can be several meV off.", "Spins are opposed in all of the Mn–Mn pairs at 3.03 Å and in none at 4.24 Å. The spins form (010) layers 2.7 Å apart, two up and two down.", "This is the lowest state found from ten collinear starts. The list's distances and energies, per Mn, are from rougher runs with fewer k-points, on the structure relaxed from parallel spins. With the two compared states relaxed and with the full k-points, this state lies 56 meV per Mn below parallel spins. The list leaves out further states, from −5.5 up."]}}